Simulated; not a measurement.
{"formula": "YMoON2", "space_group": "P1", "property": "Bader charges", "method": {"name": "r²SCAN, with Bader's analysis of the density", "program": "our DFT code", "known_error": "In our tests on over 100 crystals, our DFT code's and VASP's mean charges of an element differed by 0.01 e in the median, and by about 0.3 e at most, in perchlorates, where our DFT code's match a calculation with all the electrons."}, "notes": ["Sites are numbered by element in the order of the structure's list, and are given only where an element's atoms differ by 0.05 e or more.", "A Bader charge is not an oxidation state: in a salt it's usually smaller, and in an alloy it also counts how the atoms share the space.", "Our own script averages the atoms' charges, and gives any maximum of the density on a bond between two like atoms of a non-metal or metalloid to those atoms.", "Electrons between the atoms, as in an electride, count as an atom's unless the density has a maximum there."], "structure": {"cell": {"a": 5.421, "b": 9.617, "c": 9.621, "alpha": 108.1, "beta": 90.11, "gamma": 90.35}, "sites": [["Y", "1a", 0, 0, 0], ["Y", "1a", -0.0011, 0.5048, 0.5048], ["Y", "1a", 0.0184, 0.19, 0.6985], ["Y", "1a", 0.0354, 0.6876, 0.1875], ["Y", "1a", 0.4945, 0.4338, 0.9313], ["Y", "1a", 0.5023, 0.9312, 0.4293], ["Y", "1a", 0.5232, 0.2378, 0.2452], ["Y", "1a", 0.538, 0.747, 0.7435], ["Mo", "1a", 0.0027, 0.1058, 0.3631], ["Mo", "1a", 0.0466, 0.8468, 0.5799], ["Mo", "1a", 0.4921, 0.0937, 0.8585], ["Mo", "1a", 0.4936, 0.3515, 0.5886], ["Mo", "1a", 0.5057, 0.571, 0.3299], ["Mo", "1a", 0.5444, 0.848, 0.0862], ["Mo", "1a", 0.9916, 0.578, 0.8426], ["Mo", "1a", 0.9967, 0.346, 0.0883], ["O", "1a", 0.1239, 0.1901, 0.2004], ["O", "1a", 0.1317, 0.6984, 0.7052], ["O", "1a", 0.2302, 0.9022, 0.2232], ["O", "1a", 0.3236, 0.6602, 0.9804], ["O", "1a", 0.6179, 0.231, 0.7377], ["O", "1a", 0.6372, 0.7334, 0.2428], ["O", "1a", 0.7286, 0.7128, 0.53], ["O", "1a", 0.8252, 0.9573, 0.774], ["N", "1a", 0.2135, 0.4167, 0.7187], ["N", "1a", 0.2177, 0.2126, 0.9254], ["N", "1a", 0.2209, 0.7184, 0.4241], ["N", "1a", 0.316, 0.4677, 0.172], ["N", "1a", 0.3165, 0.9661, 0.6716], ["N", "1a", 0.3192, 0.1651, 0.4662], ["N", "1a", 0.4274, 0.454, 0.4541], ["N", "1a", 0.4298, 0.9527, 0.9618], ["N", "1a", 0.7152, 0.51, 0.7171], ["N", "1a", 0.7155, 0.2125, 0.014], ["N", "1a", 0.7258, 0.009, 0.2156], ["N", "1a", 0.8133, 0.7582, 0.9683], ["N", "1a", 0.8187, 0.2622, 0.4636], ["N", "1a", 0.8177, 0.4629, 0.2683], ["N", "1a", 0.9252, 0.9805, 0.4864], ["N", "1a", 0.9277, 0.4709, 0.9743]], "relaxed_in": "r²SCAN", "starting_structure": "a calculated one from the Open Quantum Materials Database"}, "values": {"mean_charges_e": {"Y": 2.15, "Mo": 2.19, "O": -1.35, "N": -1.49}, "charges_of_unlike_sites_e": {"Y1": 2.15, "Y2": 2.14, "Y3": 2.14, "Y4": 2.16, "Y5": 2.14, "Y6": 2.15, "Y7": 2.12, "Y8": 2.17, "Mo1": 2.23, "Mo2": 2.29, "Mo3": 2.19, "Mo4": 2.14, "Mo5": 2.18, "Mo6": 2.26, "Mo7": 2.14, "Mo8": 2.11, "N1": -1.54, "N2": -1.5, "N3": -1.51, "N4": -1.46, "N5": -1.48, "N6": -1.52, "N7": -1.46, "N8": -1.48, "N9": -1.5, "N10": -1.51, "N11": -1.53, "N12": -1.49, "N13": -1.43, "N14": -1.52, "N15": -1.49, "N16": -1.45}, "mean_basin_volumes_Å3": {"Y": 12.5, "Mo": 9.9, "O": 12.1, "N": 12.5}}, "ground_state": {"method": "r²SCAN", "program": "our DFT code", "energy_above_hull_meV_per_atom": 100, "magnetic_order": "none"}, "run_times": {"this_property": ["Our DFT code, r²SCAN single point with Bader charges (40 atoms, 200 k-points): 3.7 min on 16 vCPUs (Intel Xeon)."]}}